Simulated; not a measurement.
{"title": "Co-reactant's ligand exchange, on α-cristobalite SiO₂(101) with 4.9 single silanols per nm²: first SiCl₄ binds at O–H and loses Cl as HCl; and in this step H₂O replaces the grafted group's Cl with OH, releasing HCl, helped by one pyridine from the gas, which leaves bound to the hydrogen halide", "sort": "co-reactant's ligand exchange", "process": "Steps of this sort occur in a co-reactant's half-cycle of atomic layer deposition. These molecules and this surface are one of many combinations that were calculated for comparison, and need not be a working process.", "equation": "O–SiCl₃* + H₂O + pyridine → O–SiCl₂(OH)* + pyridine·HCl", "notation": "A star marks what is bound to the surface. The atoms before a grafted atom count the surface's hydrogens that its ligands have taken, and it may be bonded to more. Energies from the gas include the helping molecule's own adsorption.", "surface": "α-cristobalite SiO₂(101) with 4.9 single silanols per nm², carrying the product of O–H* + SiCl₄ → O–SiCl₃* + HCl. Its Si atom is bonded to one O of the face's own", "molecules": ["SiCl₄, silicon tetrachloride", "H₂O, water", "pyridine"], "series": [{"series": "on α-cristobalite SiO₂(101) with 4.9 single silanols per nm²: first MCl₄ binds at O–H and loses Cl as HCl; and in this step H₂O replaces the grafted group's Cl with OH, releasing HCl, helped by one pyridine from the gas, which leaves bound to the hydrogen halide", "what_changes": "the central atom M", "here": "Si"}, {"series": "on α-cristobalite SiO₂(101) with 4.9 single silanols per nm²: first a precursor of Si binds at O–H and loses Cl as HCl; and in this step H₂O replaces the grafted group's Cl with OH, releasing HCl, helped by one pyridine from the gas, which leaves bound to the hydrogen halide", "what_changes": "the rest of the precursor", "here": "SiCl₄"}, {"series": "on α-cristobalite SiO₂(101) with 4.9 single silanols per nm²: first SiCl₄ binds at O–H and loses Cl as HCl; and in this step H₂O replaces the grafted group's Cl with OH, releasing HCl, with or without a helper, whose own adsorption counts in energies from the gas", "what_changes": "the helping molecule", "here": "one pyridine from the gas, which leaves bound to the hydrogen halide"}], "method": {"slab": "The slab was cut from the bulk crystal, with two sheets of tetrahedra. Its lowest layers are held at the bulk's places, and their cut bonds are capped with H. Its top was annealed with the learned potential PET-MAD-S 1.6, and r²SCAN+rVV10 then chose among several forms. The cell has r²SCAN+rVV10's own lattice constants. For this record DFT relaxed all but the 40 held atoms of the slab's 115 (Si₃₃H₁₅O₆₄Cl₃), in a periodic cell of 12.86 by 12.86 Å at 99° (1.63 nm²) that is 25 Å high. Any DFT that went into making the slab beforehand, as for its lattice constants, was done in our DFT code, another plane-wave PAW code.", "dft": "Plane-wave PAW DFT in VASP 6.6.1, with a cutoff of 500 eV, the Γ point alone, Gaussian smearing of 0.01 eV and a dipole correction. Each gas is one molecule in a box, at the same cutoff. The PAW datasets are VASP's C_GW_new, Cl_h, H_GW, N_GW_new, O_GW_new and Si, whose projectors are applied in real space on slabs. Structures were converged on r²SCAN+rVV10's own forces, to 0.03 eV/Å unless a doubt says otherwise, by our optimiser, in which a learned potential only chooses the next point. Each energy is then a single point from a fresh start, with its total moment held at a whole number. Where a closed shell on a slab had orbitals that polarise easily, or a narrow gap, a start with opposed moments was tried too, and a triplet if that won, if the gap was narrow or, in r²SCAN+rVV10, if one atom had filled and empty levels close together. A molecule with a small gap was tried at other total moments. Other methods began from r²SCAN+rVV10's moments, and on a slab kept an open shell's total. The lowest state is given, and that search can miss a lower one. The values in HSE06-D3(BJ), rev-vdW-DF2 and RPBE are such single points on r²SCAN+rVV10's structures, and not those methods' own minima or saddles. RPBE has no dispersion term, so can put a state that dispersion binds, as it does a large adsorbed molecule, far too high. The values on a finer k-mesh are single points on the same structures. Short launches in RPBE start each run, seed its spins, and print the charges of r²SCAN+rVV10's orbitals, which they then hold still. Their energies and forces, of which VASP can warn, aren't used.", "search": "Paths were searched with the potential PET-MAD (PET-MAD-S 1.6, learned from r²SCAN without spin), with D3(BJ) added. From 3 choices of reacting atoms it relaxed 224 poses with the bonds half made, tried to climb from 41 of them to saddles, and drove the bonds from 20 other starts, and found 12 paths, repeats included. A second learned potential made 189 further searches for saddles and relaxed 200 poses of the adsorbed gas. 5 of the lowest paths were then tried in DFT. The record gives one that runs downhill from the gas if there is one, and otherwise the lowest, preferring those without side reactions. Each saddle has a negative curvature in DFT, and was followed down on both sides. A lower path, or another reaction altogether, may exist. Any barrier between the gas and the path's start wasn't searched for in DFT.", "clusters": "A value “on a cluster” is the slab's in HSE06-D3(BJ), plus the named method's less HSE06-D3(BJ)'s on C5H8Cl3NO2Si, which is cut from each structure around the reacting atoms, with H on its 1 cut bonds. A gas is its own cluster. Those runs are PySCF's, all-electron and scalar-relativistic (X2C), with density fitting and no counterpoise correction. The functionals are in x2c-TZVPPall with added diffuse functions, and the VV10 and rVV10 terms are evaluated on densities that were converged without them. Whatever the cluster leaves out, such as most of a molecule's binding by dispersion, stays the hybrid's. As a test of the cut, the change from r²SCAN+rVV10 to HSE06-D3(BJ) in the reaction energy differs by 0.00 eV between cluster and slab, or 0% of that value. In six other cases, ωB97M-V's values on a cluster lay a mean 0.07 eV (6%) from its values on the whole slab in our DFT code, mostly binding more, and 0.19 eV (25%) for one adsorption.", "zero_point_terms": "They are harmonic, from the vibrations of 19 atoms at and around the reacting bonds, with all the others held. Each is for r²SCAN+rVV10's own states, and needn't suit a method whose value is between others. DFT's are from central differences of 0.03 Å, which soften the turning of an X–H, so that a free H₂'s or HF's reads up to about 200i cm⁻¹. "}, "known_errors": ["This sort of step missed our check against measurements. Against 4 measured apparent activation energies, of silanes with silica's OH and of water with Al–CH₃, with zero-point terms added, r²SCAN+rVV10 was off by 0.27 eV on average (31% of their mean size), and too low in 2. On the same structures the error was 0.26 eV (30%) in HSE06-D3(BJ), 0.28 eV (33%) in rev-vdW-DF2, 0.48 eV (56%) in RPBE. Of 5 differences over 0.3 eV between those cases, r²SCAN+rVV10 had the right sign in 3, and was off by 0.45 eV (55%) on average. One reference was measured in supercritical CO₂, and one is our slope through two measured rates. No barrier of a metal precursor, or on a nitride, was checked. As a rough test of energies, one molecule's ligand exchanges in r²SCAN+rVV10 released this share of a whole cycle's measured heat, which includes the film's condensation: 72% for Al₂O₃. These checks, and any counts of repeated searches, are from calculations in our DFT code, another code. On our DFT code's structures for 81 cases, VASP's barriers and energies differed from that code's by a mean 0.016 eV in r²SCAN+rVV10 (1.4% of their mean size), by 0.009 eV or less in HSE06-D3(BJ) and RPBE (under 1%), and by 0.031 eV in rev-vdW-DF2 (3%). In the 38 quickest of 64 cases that were repeated whole, r²SCAN+rVV10's values differed by a median 0.013 eV (1%). But three of those searches ended with another path or site, and had values up to fourfold, or 1.5 eV, apart.", "In 97 random steps of this kind, searched with one potential, a second search with twice the tries found a path more than 0.1 eV lower, or one with no barrier, in 16, where barriers averaged 0.9 eV. Three slower ones hadn't ended, and neither search can find a mechanism that wasn't among its routes.", "In our DFT code, a finer k-mesh moved barriers and reaction energies by under 0.01 eV on average (under 1%), and by 0.17 eV at most.", "Energies are electronic ones, extrapolated to no smearing, with no zero-point, thermal or entropy terms and no spin–orbit coupling. They hold for this slab and coverage, and the slab's size wasn't varied for this case."], "doubts": ["Some of these results are doubtful; see the notes after them."], "reacting_bonds": {"site_and_mechanism": "at the grafted Si, with pyridine taking the proton", "bonds_to_form": ["Si112–O116"], "bonds_to_break": ["O116–H117", "Si112–Cl114"], "pairs_that_the_search_drew_together": ["H117–N122", "H117–Cl114"]}, "outcome": "One saddle was found on the path. The path's largest rise is from the path's end to the products apart.", "values": [{"quantity": "barrier, for a later part of the step", "definition": "The energy of the saddle less that of the adsorbed complex. The path itself starts 0.08 eV above the latter, and no barrier between those two was calculated.", "eV": {"r²SCAN+rVV10": 0.14, "HSE06-D3(BJ)": 0.25, "rev-vdW-DF2": 0.24, "RPBE": 0.58, "ωB97M-V on a cluster": 0.25, "r²SCAN+rVV10 on a finer k-mesh": 0.14}, "agreement": "The slab's 3 methods with dispersion span 0.11 eV, or 79% of r²SCAN+rVV10's value.", "zero_point_term_to_add_eV": {"r²SCAN+rVV10": 0.01}}, {"quantity": "saddle's energy from the gas, for a later part of the step", "definition": "The energy of the saddle less that of the reactants apart. It's negative where the saddle lies below the gas's level.", "eV": {"r²SCAN+rVV10": -1.59, "HSE06-D3(BJ)": -1.51, "rev-vdW-DF2": -1.44, "RPBE": -0.08, "ωB97M-V on a cluster": -1.5, "r²SCAN+rVV10 on a finer k-mesh": -1.59}, "agreement": "The slab's 3 methods with dispersion agree on the sign, and span 0.15 eV, or 9% of r²SCAN+rVV10's value. RPBE, without dispersion, has the same sign as r²SCAN+rVV10.", "zero_point_term_to_add_eV": {"r²SCAN+rVV10": 0.17}}, {"quantity": "reverse barrier, for a part of the step", "definition": "The energy of the saddle less that of the path's end.", "eV": {"r²SCAN+rVV10": 0.66, "HSE06-D3(BJ)": 0.67, "rev-vdW-DF2": 0.65, "RPBE": 0.78, "ωB97M-V on a cluster": 0.65, "r²SCAN+rVV10 on a finer k-mesh": 0.66}, "agreement": "The slab's 3 methods with dispersion span 0.02 eV, or 3% of r²SCAN+rVV10's value.", "zero_point_term_to_add_eV": {"r²SCAN+rVV10": -0.01}}, {"quantity": "largest rise", "definition": "Each method's own largest rise from one state to a later one, between the reactants and the products, among the states that it calculated. In r²SCAN+rVV10 it's from the path's end to the products apart.", "eV": {"r²SCAN+rVV10": 1.5, "HSE06-D3(BJ)": 1.52, "rev-vdW-DF2": 1.41, "RPBE": 0.58, "ωB97M-V on a cluster": 1.57, "r²SCAN+rVV10 on a finer k-mesh": 1.5}, "agreement": "The slab's 3 methods with dispersion span 0.11 eV, or 7% of r²SCAN+rVV10's value.", "zero_point_term_to_add_eV": {"r²SCAN+rVV10": -0.18}}, {"quantity": "adsorption energy", "definition": "The energy of the adsorbed complex less that of the reactants apart. It's negative where the gas binds, before it reacts. Only places near the reacting sites were searched.", "eV": {"r²SCAN+rVV10": -1.73, "HSE06-D3(BJ)": -1.76, "rev-vdW-DF2": -1.68, "RPBE": -0.66, "ωB97M-V on a cluster": -1.74, "r²SCAN+rVV10 on a finer k-mesh": -1.73}, "agreement": "The slab's 3 methods with dispersion agree on the sign, and span 0.08 eV, or 5% of r²SCAN+rVV10's value. RPBE, without dispersion, has the same sign as r²SCAN+rVV10.", "zero_point_term_to_add_eV": {"r²SCAN+rVV10": 0.16}}, {"quantity": "reaction energy", "definition": "The energy of the products apart less that of the reactants apart. It's negative where the step releases energy. The surface after was relaxed from this path's end, and may not be in its lowest form.", "eV": {"r²SCAN+rVV10": -0.76, "HSE06-D3(BJ)": -0.67, "rev-vdW-DF2": -0.68, "RPBE": -0.6, "ωB97M-V on a cluster": -0.57, "r²SCAN+rVV10 on a finer k-mesh": -0.76}, "agreement": "The slab's 3 methods with dispersion agree on the sign, and span 0.09 eV, or 12% of r²SCAN+rVV10's value. RPBE, without dispersion, has the same sign as r²SCAN+rVV10.", "zero_point_term_to_add_eV": {"r²SCAN+rVV10": 0.0}}, {"quantity": "reaction energy to the lowest product found", "definition": "The same equation's energy, to the lowest product of a separate search over sites and conformers, which a learned potential proposed and DFT relaxed. No path to that product was calculated. This case's series take this value. Its route or site, before it relaxed: at the grafted Si, with pyridine taking the proton. In it Si112 is bonded to O98, O116, Cl115 and Cl114; O116 is bonded to H118 and Si112.", "eV": {"r²SCAN+rVV10": -1.03, "HSE06-D3(BJ)": -0.9, "rev-vdW-DF2": -0.92, "RPBE": -0.7, "r²SCAN+rVV10 on a finer k-mesh": -1.03}, "agreement": "The slab's 3 methods with dispersion agree on the sign, and span 0.13 eV, or 13% of r²SCAN+rVV10's value. RPBE, without dispersion, has the same sign as r²SCAN+rVV10."}, {"quantity": "reaction energy before anything leaves", "definition": "The energy of the path's end less that of the reactants apart.", "eV": {"r²SCAN+rVV10": -2.26, "HSE06-D3(BJ)": -2.18, "rev-vdW-DF2": -2.09, "RPBE": -0.86, "ωB97M-V on a cluster": -2.15, "r²SCAN+rVV10 on a finer k-mesh": -2.26}, "agreement": "The slab's 3 methods with dispersion agree on the sign, and span 0.17 eV, or 8% of r²SCAN+rVV10's value. RPBE, without dispersion, has the same sign as r²SCAN+rVV10.", "zero_point_term_to_add_eV": {"r²SCAN+rVV10": 0.18}}, {"quantity": "desorption energy of what leaves", "definition": "The energy of the products apart less that of the path's end. It includes the surface's relaxation afterwards, and no barrier to it was searched for.", "eV": {"r²SCAN+rVV10": 1.5, "HSE06-D3(BJ)": 1.52, "rev-vdW-DF2": 1.41, "RPBE": 0.26, "ωB97M-V on a cluster": 1.57, "r²SCAN+rVV10 on a finer k-mesh": 1.5}, "agreement": "The slab's 3 methods with dispersion agree on the sign, and span 0.11 eV, or 7% of r²SCAN+rVV10's value. RPBE, without dispersion, has the same sign as r²SCAN+rVV10.", "zero_point_term_to_add_eV": {"r²SCAN+rVV10": -0.18}}], "notes": ["No rate is given, since the barrier or the vibrations that were calculated don't support one.", "HSE06-D3(BJ)'s exact exchange is on VASP's coarser grid (PRECFOCK = Fast). "], "states": {"about": "All of these are r²SCAN+rVV10's, unless a key names another method. An atom's number is its place in the cell, and a bonded neighbour is any atom within about 1.3 times the sum of the covalent radii, which at a saddle can be a mere contact. Energies count from the surface before the step, with any arriving gas far away. An imaginary wavenumber is from DFT's curvature along a direction that the optimiser's model gave, so its size is roughly a lower limit. Stiff vibrations are the harmonic ones above 1300 cm⁻¹, of the atoms around the reacting bonds alone. A slab's gap and edges are those of the whole thin slab at its k-points, surface states and underside included, so they aren't the material's own. Where a molecule has no bound empty level, its LUMO is a state of its box. The dipole is the whole cell's, and is positive where its positive end is on top. Bader's charges are from VASP's smooth valence density, in basins that critic2 found, and in tests lay up to 0.23 e from those of our DFT code (about 6% of Si's, and 10% of H's). Bader's charges are left out where their basins were doubtful, and on a slab with covalent bonds between like atoms, where their signs can mislead. Hirshfeld's are on another scale, and are usually several times smaller. ", "in_order": [{"state": "the surface before the step", "is": "a minimum", "lengths_Å": {"Si112–Cl114": 2.02}, "bonded_neighbours_Å": {"Si112": "O98 1.60, Cl114 2.02, Cl115 2.02, Cl113 2.03", "Cl114": "Si112 2.02"}, "bader_charges_e": {"Si112": 3.01, "Cl114": -0.73}, "hirshfeld_charges_e": {"Si112": 0.42, "Cl114": -0.06}, "gap_eV": {"r²SCAN+rVV10": 6.62, "HSE06-D3(BJ)": 7.69}, "band_edges_from_the_vacuum_eV": {"r²SCAN+rVV10": {"highest_filled": -8.24, "lowest_empty": -1.61}, "HSE06-D3(BJ)": {"highest_filled": -9.15, "lowest_empty": -1.46}}, "dipole_e_Å": -0.12}, {"state": "the first arriving gas", "is": "a molecule of H₂O", "lengths_Å": {"O116–H117": 0.96}, "stiff_vibrations_per_cm": [1629, 3778, 3882], "bonded_neighbours_Å": {"O116": "H117 0.96, H118 0.96", "H117": "O116 0.96"}, "bader_charges_e": {"O116": -1.25, "H117": 0.62}, "hirshfeld_charges_e": {"O116": -0.31, "H117": 0.15}, "homo_lumo_gap_eV": {"r²SCAN+rVV10": 7.19, "HSE06-D3(BJ)": 7.95}}, {"state": "the second arriving gas", "is": "a molecule of C₅H₅N", "bonded_neighbours_Å": {"N122": "C121 1.33, C123 1.33"}, "hirshfeld_charges_e": {"N122": -0.17}, "homo_lumo_gap_eV": {"r²SCAN+rVV10": 4.55, "HSE06-D3(BJ)": 5.77}}, {"state": "the adsorbed complex", "is": "a minimum off the path, the lowest that was found with the gas whole, which may lie at another site", "energy_eV": -1.73, "lengths_Å": {"O116–H117": 0.98, "H117–N122": 3.56, "N122–H103": 1.56, "O116–H111": 1.59}, "bonded_neighbours_Å": {"H103": "O100 1.04", "H111": "O107 1.01", "O116": "H118 0.97, H117 0.98", "H117": "O116 0.98", "N122": "C123 1.34, C121 1.34"}, "hirshfeld_charges_e": {"H103": 0.1, "H111": 0.11, "O116": -0.26, "H117": 0.11, "N122": -0.08}, "gap_eV": {"r²SCAN+rVV10": 5.0, "HSE06-D3(BJ)": 5.85}, "dipole_e_Å": 0.21}, {"state": "the path's start", "is": "a minimum", "energy_eV": -1.65, "lengths_Å": {"Si112–O116": 1.65, "O116–H117": 4.46, "Si112–Cl114": 2.33, "H117–N122": 1.04, "H117–Cl114": 2.17}}, {"state": "the saddle", "is": "a saddle", "energy_eV": -1.59, "lengths_Å": {"Si112–O116": 1.64, "O116–H117": 4.43, "Si112–Cl114": 2.75, "H117–N122": 1.06, "H117–Cl114": 1.96}, "angles_deg": {"H117–O116–Si112": 54, "Cl114–Si112–O116": 76}, "bonded_neighbours_Å": {"Si112": "O98 1.61, O116 1.64, Cl115 2.05, Cl113 2.13", "Cl114": "none", "O116": "H118 0.96, Si112 1.64", "H117": "N122 1.06", "N122": "H117 1.06, C121 1.34, C123 1.34"}, "hirshfeld_charges_e": {"Si112": 0.46, "Cl114": -0.26, "O116": -0.28, "H117": 0.08, "N122": 0.0}, "gap_eV": {"r²SCAN+rVV10": 3.52, "HSE06-D3(BJ)": 4.52}, "dipole_e_Å": 0.27}, {"state": "the path's end", "is": "a minimum", "energy_eV": -2.26, "lengths_Å": {"Si112–O116": 1.61, "O116–H117": 4.03, "Si112–Cl114": 3.71, "H117–N122": 1.05, "H117–Cl114": 2.06}, "bonded_neighbours_Å": {"Si112": "O98 1.60, O116 1.61, Cl113 2.04, Cl115 2.04", "Cl114": "none", "O116": "H118 1.00, Si112 1.61", "H117": "N122 1.05", "N122": "H117 1.05, C121 1.34, C123 1.34"}, "hirshfeld_charges_e": {"Si112": 0.47, "Cl114": -0.32, "O116": -0.29, "H117": 0.09, "N122": 0.0}, "gap_eV": {"r²SCAN+rVV10": 3.37, "HSE06-D3(BJ)": 4.38}, "dipole_e_Å": 0.06}, {"state": "the surface after the step", "is": "a minimum", "lengths_Å": {"Si112–O116": 1.63}, "stiff_vibrations_per_cm": [3847], "bonded_neighbours_Å": {"Si112": "O98 1.59, O116 1.63, Cl113 2.03, Cl115 2.03", "O116": "H118 0.96, Si112 1.63"}, "bader_charges_e": {"Si112": 3.09, "O116": -1.47}, "hirshfeld_charges_e": {"Si112": 0.47, "O116": -0.25}, "gap_eV": {"r²SCAN+rVV10": 6.54, "HSE06-D3(BJ)": 7.51}, "band_edges_from_the_vacuum_eV": {"r²SCAN+rVV10": {"highest_filled": -7.78, "lowest_empty": -1.25}, "HSE06-D3(BJ)": {"highest_filled": -8.71, "lowest_empty": -1.2}}, "dipole_e_Å": 0.27}, {"state": "the leaving gas", "is": "a molecule of C₅H₆NCl", "lengths_Å": {"H117–N122": 1.41, "H117–Cl114": 1.45}, "bonded_neighbours_Å": {"Cl114": "H117 1.45", "H117": "Cl114 1.45", "N122": "C121 1.33, C123 1.33"}, "hirshfeld_charges_e": {"Cl114": -0.35, "H117": 0.04, "N122": -0.05}, "homo_lumo_gap_eV": {"r²SCAN+rVV10": 3.57, "HSE06-D3(BJ)": 4.64}}]}, "structures": {"about": "Positions in Å of the reacting groups and the atoms that hold them, with the vacuum along +z. The slab is periodic in its plane, so two bonded atoms may be printed a cell apart. The minima and saddles are r²SCAN+rVV10's.", "the path's start": "O98 1.24 11.23 13.91; Si112 0.85 11.24 15.50; Cl113 -1.26 11.91 15.32; Cl114 3.00 10.56 16.14; Cl115 0.18 9.39 16.22; O116 1.25 12.64 16.27; H117 2.68 8.42 16.11; H118 0.46 13.16 16.43; C119 3.98 4.92 15.81; C120 4.82 5.95 16.23; C121 4.30 7.22 16.34; N122 3.01 7.44 16.06; C123 2.17 6.46 15.65; C124 2.65 5.18 15.52; H125 4.37 3.91 15.68; H126 5.86 5.77 16.45; H127 4.87 8.09 16.63; H128 1.15 6.76 15.44; H129 1.99 4.39 15.17", "the saddle": "O98 1.20 11.18 13.96; Si112 0.66 11.30 15.47; Cl113 -1.39 11.85 15.31; Cl114 3.23 10.69 16.26; Cl115 0.31 9.50 16.39; O116 1.18 12.66 16.22; H117 3.22 8.73 16.24; H118 0.44 13.19 16.53; C119 4.18 5.10 15.81; C120 5.03 5.98 16.46; C121 4.64 7.29 16.62; N122 3.44 7.69 16.18; C123 2.59 6.86 15.55; C124 2.94 5.54 15.35; H125 4.47 4.06 15.65; H126 6.01 5.67 16.81; H127 5.25 8.07 17.07; H128 1.66 7.29 15.21; H129 2.26 4.88 14.83", "the path's end": "O98 1.17 11.20 13.87; Si112 0.80 11.52 15.40; Cl113 -1.09 12.25 15.55; Cl114 4.18 11.02 16.85; Cl115 0.78 9.79 16.47; O116 1.81 12.63 15.99; H117 3.63 9.07 16.46; H118 2.66 12.24 16.35; C119 4.41 5.44 15.79; C120 5.28 6.23 16.53; C121 4.94 7.55 16.77; N122 3.79 8.04 16.30; C123 2.94 7.30 15.57; C124 3.23 5.98 15.30; H125 4.66 4.40 15.57; H126 6.22 5.84 16.91; H127 5.56 8.25 17.31; H128 2.05 7.80 15.22; H129 2.54 5.40 14.71"}, "notes_on_the_results": {"doubts": ["At the path's start O116–H117 parted already. No saddle was located for that, and one may lie higher."]}, "run_times": ["search for the lowest product with the learned potential PET-MAD and D3(BJ), 2 runs (117 to 129 atoms): 543 to 815 s each on 16 vCPUs (AMD EPYC, Intel Xeon).", "first guesses at the step's saddles with the learned potential PET-MAD and D3(BJ), 2 runs (117 to 129 atoms): 425 to 446 s each on 16 vCPUs (Intel Xeon).", "relaxations with a learned potential, and not DFT, 3 runs (115 to 129 atoms): 32 to 87 s each on one shared H100.", "checks of the proposed structures with the learned potential PET-MAD and D3(BJ), 3 runs (117 to 129 atoms): 29 to 500 s each on 8 vCPUs (AMD EPYC, Intel Xeon).", "search for the step's paths with the learned potential PET-MAD and D3(BJ) (129 atoms): 11,752 s on 16 vCPUs (AMD EPYC).", "searches for saddles and their ends with a learned potential, and not DFT, 3 runs (129 atoms): 35 to 330 s each on one shared H100.", "single points of a molecule or a capped cluster in HSE06-D3(BJ), ωB97M-V, r²SCAN+rVV10, in a triple-zeta basis, in PySCF, 5 runs (3 to 13 atoms): 15 to 70 s each on 8 vCPUs (AMD EPYC, Intel Xeon).", "single points of a molecule or a capped cluster in HSE06-D3(BJ), ωB97M-V, r²SCAN+rVV10, in a triple-zeta basis, in PySCF, 3 runs (20 atoms): 118 to 157 s each on 16 vCPUs (AMD EPYC, Intel Xeon)."]}